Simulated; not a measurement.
{"series": "Permittivity and gap: anatase TiO₂ with n times 4 F for O and 1 Ti vacancy, in the lowest arrangement found, stress-free", "what_changes": "the share", "about": "These values are gathered from the members' own records, and the series may have further members that aren't given here. A pair of members is compared in the methods that have both. The methods disagree on it if two put it in opposite orders, each by more than any stated margin, and it's otherwise too close to tell if one is within that margin. Signs are counted likewise. A percentage is null where the mean size is within the margin. Agreement between methods doesn't show that they're right.", "quantities": [{"quantity": "1000 over the mean static permittivity", "methods_and_checks": [{"for": ["n = 0"], "about": "DFT in VASP at 0 K, in small ordered cells, from structures that the learned potential PET-MAD proposed. Each functional has its own relaxations. A ferroelectric cell's permittivity is that of one frozen domain. So a dopant or strain that makes it more polar can lower it here, and yet raise it at room temperature, by bringing the Curie point nearer. No such permittivity has a check against measurements. Of the checks against measurements that bear on such cells, r²SCAN+rVV10 passed 1 and missed 2, as the members' records say."}, {"for": ["n = 1 in 16 formula units, Ti₁₅O₂₈F₄", "n = 1 in 8 formula units, Ti₇O₁₂F₄"], "about": "DFT in VASP at 0 K, in small ordered cells, from structures that the learned potential PET-MAD proposed. Each functional has its own relaxations. A ferroelectric cell's permittivity is that of one frozen domain. So a dopant or strain that makes it more polar can lower it here, and yet raise it at room temperature, by bringing the Curie point nearer. No such permittivity has a check against measurements. Of the checks against measurements that bear on such cells, r²SCAN+rVV10 passed 1 and missed 3, as the members' records say. It missed the check of changes with doping and alloying. A doped cell is one arrangement in one shape of cell, either of which can decide the sign of a change."}], "members": [{"member": "n = 0", "r²SCAN+rVV10": 21.0, "PBEsol": 19.3, "LDA": 22.4}, {"member": "n = 1 in 16 formula units, Ti₁₅O₂₈F₄", "note": "By formal charges, its ions' shifts give a polarisation in µC/cm² of 1.7 in r²SCAN+rVV10, 1.6 in PBEsol and 1.8 in the LDA.", "r²SCAN+rVV10": 22.0, "PBEsol": 19.9, "LDA": 24.1}, {"member": "n = 1 in 8 formula units, Ti₇O₁₂F₄", "note": "By formal charges, its ions' shifts give a polarisation in µC/cm² of 2.9 in r²SCAN+rVV10, 2.6 in PBEsol and 3.1 in the LDA.", "r²SCAN+rVV10": 23.1, "PBEsol": 21.5, "LDA": 26.1}], "agreement": {"margin": 0.4, "all methods": {"on_each_member's_sign": {"agree": 3, "disagree": 0}, "on_each_pair's_order": {"agree": 3, "disagree": 0}}, "PBEsol against r²SCAN+rVV10": {"on_each_member's_sign": {"agree": 3, "disagree": 0}, "on_each_pair's_order": {"agree": 3, "disagree": 0}, "mean_difference": -1.8, "mean_absolute_difference_as_percent_of_the_mean_size": 8.2, "mean_absolute_difference_in_changes_between_members_as_percent_of_their_mean_size": 23.8}, "LDA against r²SCAN+rVV10": {"on_each_member's_sign": {"agree": 3, "disagree": 0}, "on_each_pair's_order": {"agree": 3, "disagree": 0}, "mean_difference": 2.17, "mean_absolute_difference_as_percent_of_the_mean_size": 9.8, "mean_absolute_difference_in_changes_between_members_as_percent_of_their_mean_size": 76.2}}}, {"quantity": "the permittivity between fields of ±1 MV/cm along the most polarisable axis", "methods_and_checks": [{"for": ["n = 0"], "about": "DFT in VASP at 0 K, in small ordered cells, from structures that the learned potential PET-MAD proposed. Each functional has its own relaxations. Of the checks against measurements that bear on such cells, r²SCAN+rVV10 passed none and missed 1, as the members' records say."}, {"for": ["n = 1 in 16 formula units, Ti₁₅O₂₈F₄", "n = 1 in 8 formula units, Ti₇O₁₂F₄"], "about": "DFT in VASP at 0 K, in small ordered cells, from structures that the learned potential PET-MAD proposed. Each functional has its own relaxations. Of the checks against measurements that bear on such cells, r²SCAN+rVV10 passed none and missed 1, as the members' records say. A doped cell is one arrangement in one shape of cell, either of which can decide the sign of a change."}], "members": [{"member": "n = 0", "r²SCAN+rVV10": 57.3, "PBEsol": 62.6, "LDA": 53.1}, {"member": "n = 1 in 16 formula units, Ti₁₅O₂₈F₄", "r²SCAN+rVV10": 55.5, "PBEsol": 61.2, "LDA": 49.8}, {"member": "n = 1 in 8 formula units, Ti₇O₁₂F₄", "r²SCAN+rVV10": 53.8, "PBEsol": 57.7, "LDA": 46.8}], "agreement": {"margin": 1.6, "all methods": {"on_each_member's_sign": {"agree": 3, "disagree": 0}, "on_each_pair's_order": {"agree": 2, "disagree": 0, "too_close_to_tell": 1}}, "PBEsol against r²SCAN+rVV10": {"on_each_member's_sign": {"agree": 3, "disagree": 0}, "on_each_pair's_order": {"agree": 2, "disagree": 0, "too_close_to_tell": 1}, "mean_difference": 4.97, "mean_absolute_difference_as_percent_of_the_mean_size": 8.9, "mean_absolute_difference_in_changes_between_members_as_percent_of_their_mean_size": 51.4}, "LDA against r²SCAN+rVV10": {"on_each_member's_sign": {"agree": 3, "disagree": 0}, "on_each_pair's_order": {"agree": 3, "disagree": 0}, "mean_difference": -5.63, "mean_absolute_difference_as_percent_of_the_mean_size": 10.1, "mean_absolute_difference_in_changes_between_members_as_percent_of_their_mean_size": 80.0}}}, {"quantity": "the gap, in eV", "methods_and_checks": [{"for": ["n = 0"], "about": "DFT in VASP at 0 K, in small ordered cells, from structures that the learned potential PET-MAD proposed. Each functional has its own relaxations, but for the hybrids and any G₀W₀, which are on the r²SCAN+rVV10 structures. Of the checks against measurements that bear on such cells, HSE06 passed 1 and missed none, as the members' records say."}, {"for": ["n = 1 in 16 formula units, Ti₁₅O₂₈F₄", "n = 1 in 8 formula units, Ti₇O₁₂F₄"], "about": "DFT in VASP at 0 K, in small ordered cells, from structures that the learned potential PET-MAD proposed. Each functional has its own relaxations, but for the hybrids and any G₀W₀, which are on the r²SCAN+rVV10 structures. Of the checks against measurements that bear on such cells, HSE06 passed 1 and missed none, as the members' records say. A doped cell is one arrangement in one shape of cell, either of which can decide the sign of a change."}], "members": [{"member": "n = 0", "r²SCAN+rVV10": 2.55, "PBEsol": 2.14, "LDA": 2.11, "HSE06": 3.69, "dielectric-dependent hybrid": 3.5, "G₀W₀": 3.91}, {"member": "n = 1 in 16 formula units, Ti₁₅O₂₈F₄", "r²SCAN+rVV10": 2.56, "PBEsol": 2.16, "LDA": 2.13, "HSE06": 3.72, "dielectric-dependent hybrid": 3.68}, {"member": "n = 1 in 8 formula units, Ti₇O₁₂F₄", "r²SCAN+rVV10": 2.53, "PBEsol": 2.14, "LDA": 2.1, "HSE06": 3.71, "dielectric-dependent hybrid": 3.86}], "agreement": {"margin": 0.02, "all methods": {"on_each_member's_sign": {"agree": 3, "disagree": 0}, "on_each_pair's_order": {"agree": 0, "disagree": 1, "too_close_to_tell": 2}}, "PBEsol against r²SCAN+rVV10": {"on_each_member's_sign": {"agree": 3, "disagree": 0}, "on_each_pair's_order": {"agree": 0, "disagree": 0, "too_close_to_tell": 3}, "mean_difference": -0.4, "mean_absolute_difference_as_percent_of_the_mean_size": 15.7, "mean_absolute_difference_in_changes_between_members_as_percent_of_their_mean_size": 66.7}, "LDA against r²SCAN+rVV10": {"on_each_member's_sign": {"agree": 3, "disagree": 0}, "on_each_pair's_order": {"agree": 1, "disagree": 0, "too_close_to_tell": 2}, "mean_difference": -0.433, "mean_absolute_difference_as_percent_of_the_mean_size": 17.0, "mean_absolute_difference_in_changes_between_members_as_percent_of_their_mean_size": 33.3}, "HSE06 against r²SCAN+rVV10": {"on_each_member's_sign": {"agree": 3, "disagree": 0}, "on_each_pair's_order": {"agree": 0, "disagree": 0, "too_close_to_tell": 3}, "mean_difference": 1.16, "mean_absolute_difference_as_percent_of_the_mean_size": 45.5, "mean_absolute_difference_in_changes_between_members_as_percent_of_their_mean_size": 133.3}, "dielectric-dependent hybrid against r²SCAN+rVV10": {"on_each_member's_sign": {"agree": 3, "disagree": 0}, "on_each_pair's_order": {"agree": 0, "disagree": 1, "too_close_to_tell": 2}, "mean_difference": 1.13, "mean_absolute_difference_as_percent_of_the_mean_size": 44.5, "mean_absolute_difference_in_changes_between_members_as_percent_of_their_mean_size": 1266.7}}}]}